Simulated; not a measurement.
{"formula": "LaYbS3", "space_group": "Cmcm", "property": "plasma frequency and Fermi velocity", "method": {"name": "r²SCAN", "program": "The DFT code and BoltzTraP2 26.3.1", "known_error": "In our tests on 28 metals, its plasma frequencies missed the measured ones by 13% in the median and were mostly too high, most of all in the magnets Fe and FeSn, at 1.7 and 2.6 times the measured."}, "notes": ["BoltzTraP2 interpolated the bands from 349 irreducible k-points. The sums over the Fermi surface are at 300 K, without spin–orbit coupling. The plasma frequency is Drude's, unscreened. All electrons are taken to have one mean free path λ, which isn't calculated. Correlations that make electrons heavier are left out.", "These are the figures of the magnetic order that is given, and can change much with that order.", "The remaining notes are on the crystal's structure and ground state.", "r²SCAN binds trivalent Yb too weakly, by about 0.6 eV for each Yb atom beyond its usual error, and divalent YbCl₂ by 0.4, in our tests against measurement. It also puts Yb's filled 4f levels too high, which narrows the gap of a compound of divalent Yb or closes it.", "r²SCAN can give a metal moments that are too large, or that the real one lacks, and can choose the wrong order."], "caution": "Some of these results are doubtful; see the notes after them.", "values": {"plasma_frequency_eV": 0.25, "rms_fermi_velocity_1e5_m_per_s": 0.87, "resistivity_times_mean_free_path_1e-16_ohm_m2": 812, "lowest_plasma_frequency_eV": 0.23, "highest_plasma_frequency_eV": 0.27, "resistivity_times_mean_free_path_along_best_axis_1e-16_ohm_m2": 751, "resistivity_times_mean_free_path_along_worst_axis_1e-16_ohm_m2": 860}, "structure": {"cell": {"a": 3.954, "b": 12.639, "c": 9.584}, "sites": [["La", "4c", 0, 0.2535, 0.25], ["Yb", "4a", 0, 0, 0], ["S", "4c", 0, 0.9164, 0.25], ["S", "8f", 0, 0.3586, 0.5636]], "relaxed_in": "r²SCAN", "starting_structure": "a measured one from the Crystallography Open Database"}, "ground_state": {"method": "r²SCAN", "program": "dft", "energy_above_hull_meV_per_atom": 52, "magnetic_order": "antiferromagnetic"}, "notes_on_the_results": {"notes": ["The plasma frequency is 0.27 eV along a, 0.26 along c and 0.23 along b, with a root mean square of 0.25. On their own k-mesh, these sums have 0.077 states per eV and atom at the Fermi level.", "The resistivity times λ is 751 × 10⁻¹⁶ Ω m² along a, 834 along b and 860 along c, with a harmonic mean of 812.", "In this method it has few carriers, whose number rests on a slight overlap of the bands, so these figures are only rough.", "The remaining notes are on the crystal's structure and ground state.", "With an open 4f shell on Yb, the crystal may really have a gap: in our tests r²SCAN left none in NaYbS₂, to which HSE06 gave 2.2 eV.", "Spin–orbit coupling takes the ground state's density of states at the Fermi level from 0.16 to 0.23 per eV per atom."]}, "run_times": {"this_property": ["r²SCAN single point with band energies, 6 runs (20 atoms, 320 k-points, spin-polarised): from 1.9 min (bands at 54 k-points) to 4.3 min (bands at 320 k-points) on 16 vCPUs (AMD EPYC), summing to 20 min.", "BoltzTraP2, band interpolation and Boltzmann transport, 3 runs (20 atoms): from 4 s (14 bands, 54 irreducible k-points) to 4 s (14 bands, 349 irreducible k-points) on 4 vCPUs (AMD EPYC), summing to 12 s.", "Together these used 5.2 vCPU-hours."]}}